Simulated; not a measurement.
{"formula": "NaMnSb", "space_group": "P4/nmm", "property": "Mössbauer parameters", "of": {"nucleus": "121Sb"}, "method": {"name": "r²SCAN", "program": "dft", "known_error": "In our tests its isomer shifts missed 16 measured ones by 0.5 mm/s on average, and its quadrupole couplings missed 83 measured ones of various elements, three of them Sb's, by 10% in the median."}, "notes": ["The parameters are for atoms at rest. Velocities are for the γ ray of 37.13 keV. The coupling is eQVzz, for the ground level's tabulated quadrupole moment Q of −543 mb (Stone, IAEA, INDC(NDS)-0833, 2021).", "The hyperfine field rests on the calculated magnetic order, leaves out its orbital and dipolar parts, and isn't given as a value. At Sb in Pd₂MnSb it was 15% too large (Phys. Rev. C 13, OSTI 7362589).", "The isomer shift is against InSb, from the density at the nucleus by a straight line that is fitted to the measured shifts of 16 sites. In our tests that line put InSb itself at +0.47 mm/s, and not at zero. How well it ranks similar crystals hasn't been tested.", "Spin–orbit coupling is left out, which can move the gradients at and beside Sb. In our tests it moved some heavy elements' by next to nothing, and Bi's in Bi₂Se₃ by over half.", "The gradients are those of the magnetic state, whose order, uneven filling of the orbitals or slight distortion can give a site a gradient or an asymmetry that the structure's symmetry forbids.", "The remaining notes are on the crystal's structure and ground state.", "r²SCAN can choose the wrong magnetic order, or give one to a crystal that really has none."], "caution": "The crystal's structure or ground state is in some doubt; see the notes after the results.", "values": {"sites": {"Sb": {"isomer_shift_mm_per_s": 1.29, "quadrupole_coupling_mm_per_s": 0.97, "Vzz_1e21_V_per_m2": -2.21, "asymmetry": 0, "Vzz_axis": "along c", "contact_hyperfine_field_T": null}}}, "structure": {"origin_choice": 2, "cell": {"a": 4.45, "c": 7.487}, "sites": [["Na", "2c", 0.25, 0.25, 0.348], ["Mn", "2a", 0.75, 0.25, 0], ["Sb", "2c", 0.25, 0.25, 0.7798]], "relaxed_in": "r²SCAN", "starting_structure": "a calculated one from the Materials Project"}, "ground_state": {"method": "r²SCAN", "program": "dft", "energy_above_hull_meV_per_atom": 0, "magnetic_order": "antiferromagnetic"}, "notes_on_the_results": {"notes": ["At Sb the calculation gives a contact hyperfine field of zero.", "By Löwdin's projections, Sb's valence shell holds 1.72 s and 4.52 p electrons, of which the p orbital along the axis of Vzz holds 1.54 electrons, and the two across it 1.49 each on average. These counts move charge from anions to cations, so they compare only between sites with like neighbours, and to about 0.03 electron. In our tests an imbalance of under 0.2 electron followed the gradient poorly. In a few test crystals an s electron was worth about −19 mm/s of shift, and a p electron +1.", "The remaining notes are on the crystal's structure and ground state.", "Without a U, the gap in r²SCAN of a compound with moments on an open d shell can be several times too narrow."]}, "run_times": {"this_property": ["r²SCAN single point with electric field gradients (6 atoms, 294 k-points, spin-polarised): 28 s on 4 vCPUs (AMD EPYC).", "r²SCAN single point (6 atoms, 294 k-points, spin-polarised): 32 s on 4 vCPUs (AMD EPYC).", "Together these used 4.0 vCPU-minutes."]}}